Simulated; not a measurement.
{"formula": "CaLaCrVO6", "space_group": "Pc", "property": "altermagnetism and spin splitting", "method": {"name": "r²SCAN+U (U = 1 eV on Cr and 1 eV on V)", "program": "dft", "known_error": "Its classing of a given order agreed with a second analysis for all 137 antiferromagnets in our tests, so it is as sure as the calculated order and structure."}, "notes": ["These values belong to the calculated collinear order, which may well not be the real one, and another order would have others.", "In the calculated order, spins are opposed in half of the Cr–V pairs at 3.81 Å and in half at 3.83 Å. The real crystal's pattern can be another.", "The remaining notes are on the crystal's structure and ground state.", "In our tests on oxides, the gap in r²SCAN with a U missed measured ones by 0.5 eV on average, and was about as often too wide as too narrow.", "r²SCAN+U can choose the wrong magnetic order, or give one to a crystal that really has none."], "structure": {"cell": {"a": 5.395, "b": 5.42, "c": 9.405, "beta": 124.64}, "sites": [["Ca", "2a", 0, 0.2127, 0], ["La", "2a", 0.4889, 0.2733, 0.4976], ["Cr", "2a", 0.7423, 0.2515, 0.2482], ["V", "2a", 0.2444, 0.2508, 0.7501], ["O", "2a", 0.0008, 0.4578, 0.7841], ["O", "2a", 0.0584, 0.0314, 0.2838], ["O", "2a", 0.4154, 0.4656, 0.2091], ["O", "2a", 0.4851, 0.0351, 0.72], ["O", "2a", 0.5637, 0.2613, 0.9982], ["O", "2a", 0.9312, 0.2325, 0.5005]], "relaxed_in": "r²SCAN+U (U = 1 eV on Cr and 1 eV on V)", "starting_structure": "a calculated one from the Materials Project"}, "values": {"is_altermagnet": false, "largest_spin_moment_within_a_sphere_μB": 2.32, "best_other_order_less_best_altermagnet_meV_per_magnetic_atom": -8.3}, "ground_state": {"method": "r²SCAN+U", "program": "dft", "energy_above_hull_meV_per_atom": 11, "magnetic_order": "antiferromagnetic"}, "notes_on_the_results": {"notes": ["It isn't an altermagnet, since a translation takes one spin's atoms to the other's, which makes the two spins' bands the same at every k-point. Of the orders that were searched, the best altermagnet lies 8.3 meV per Cr or V atom higher."]}}